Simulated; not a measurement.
{"formula": "Dy2(SO3)2(SO4)·2H2O", "space_group": "C2/c", "property": "electric field gradients and quadrupole couplings", "method": {"name": "r²SCAN", "program": "our DFT code", "known_error": "In our tests on 74 crystals, 83 quadrupole couplings of various elements lay typically 10% from the measured ones, and within 25% four times in five, though small ones can be far off."}, "notes": ["The gradients are for atoms at rest. Vzz is the tensor's principal value of largest size. A coupling is the size of eQVzz/h, for the isotope's tabulated quadrupole moment Q (Stone, IAEA, INDC(NDS)-0833, 2021). A site's number counts its element's sites in the structure's order.", "Our tests had no ²H. Where water or a CH₃, NH₃ or NH₄ group turns, a measured coupling is an average, and can be far smaller.", "Any hyperfine field from the 4f moments of Dy is left out.", "The remaining notes are on the crystal's structure and ground state.", "Dy is calculated as trivalent, with its 4f electrons held in the core, so their moment and levels are left out. Its PAW file is pslibrary's, regenerated with an added f projector that was set by agreement with VASP.", "The gap in r²SCAN is usually too narrow, but the 4f levels that are left out, above all Pr's and Tb's, can really lie inside a wide gap, and make the real one narrower still."], "caution": "Some of these results are doubtful; see the notes after them.", "values": {"sites": {"Dy": {"Vzz_1e21_V_per_m2": null}, "H1": {"Vzz_1e21_V_per_m2": 3.91, "asymmetry": 0.13, "isotope": "2H", "quadrupole_coupling_size_MHz": 0.271, "highest_NQR_line_MHz": 0.212}, "H2": {"Vzz_1e21_V_per_m2": 3.58, "asymmetry": 0.14, "isotope": "2H", "quadrupole_coupling_size_MHz": 0.247, "highest_NQR_line_MHz": 0.194}, "S1": {"Vzz_1e21_V_per_m2": -0.75, "asymmetry": 0.97, "isotope": "33S", "quadrupole_coupling_size_MHz": 1.26, "highest_NQR_line_MHz": 0.72}, "S2": {"Vzz_1e21_V_per_m2": -21.9, "asymmetry": 0.08, "isotope": "33S", "quadrupole_coupling_size_MHz": 36.7, "highest_NQR_line_MHz": 18.4}, "O1": {"Vzz_1e21_V_per_m2": -14.9, "asymmetry": 0.69, "Vzz_axis": "at 89° to the line to its nearest atom, an H", "isotope": "17O", "quadrupole_coupling_size_MHz": 9.24, "highest_NQR_line_MHz": 2.57}, "O2": {"Vzz_1e21_V_per_m2": 13.9, "asymmetry": 0.13, "Vzz_axis": "towards a neighbouring S", "isotope": "17O", "quadrupole_coupling_size_MHz": 8.58, "highest_NQR_line_MHz": 2.56}, "O3": {"Vzz_1e21_V_per_m2": 13.8, "asymmetry": 0.16, "Vzz_axis": "towards a neighbouring S", "isotope": "17O", "quadrupole_coupling_size_MHz": 8.55, "highest_NQR_line_MHz": 2.55}, "O4": {"Vzz_1e21_V_per_m2": 12.1, "asymmetry": 0.14, "Vzz_axis": "towards a neighbouring S", "isotope": "17O", "quadrupole_coupling_size_MHz": 7.5, "highest_NQR_line_MHz": 2.24}, "O5": {"Vzz_1e21_V_per_m2": 12.7, "asymmetry": 0.16, "Vzz_axis": "towards a neighbouring S", "isotope": "17O", "quadrupole_coupling_size_MHz": 7.84, "highest_NQR_line_MHz": 2.34}, "O6": {"Vzz_1e21_V_per_m2": 12.8, "asymmetry": 0.23, "Vzz_axis": "towards a neighbouring S", "isotope": "17O", "quadrupole_coupling_size_MHz": 7.89, "highest_NQR_line_MHz": 2.34}}}, "structure": {"cell": {"a": 11.633, "b": 6.763, "c": 12.727, "beta": 102.31}, "sites": [["Dy", "8f", 0.1998, 0.0121, 0.1746], ["H", "8f", 0.0079, 0.3054, 0.3596], ["H", "8f", 0.0499, 0.1032, 0.4113], ["S", "4e", 0, 0.6669, 0.25], ["S", "8f", 0.2205, 0.4775, 0.576], ["O", "8f", 0.0204, 0.1781, 0.1214], ["O", "8f", 0.0432, 0.2086, 0.6718], ["O", "8f", 0.0953, 0.4655, 0.807], ["O", "8f", 0.1881, 0.0034, 0.4932], ["O", "8f", 0.2282, 0.1877, 0.3419], ["O", "8f", 0.2441, 0.3471, 0.1556]], "relaxed_in": "r²SCAN", "starting_structure": "a measured one from the Crystallography Open Database"}, "ground_state": {"method": "r²SCAN", "program": "our DFT code", "energy_above_hull_meV_per_atom": 29, "magnetic_order_without_4f_moments": "none"}, "notes_on_the_results": {"notes": ["In 10²¹ V/m², Vzz comes out as −6.13 (asymmetry 0.14) at Dy. That isn't given as a value, since the 4f electrons are frozen as a round shell, which leaves out their own gradient.", "By Löwdin's projections, O1's p orbital along the axis of Vzz holds 1.94 electrons, and the two across it 1.56 each on average; O2's p orbital along the axis of Vzz holds 1.45 electrons, and the two across it 1.78 each on average; O3's p orbital along the axis of Vzz holds 1.44 electrons, and the two across it 1.79 each on average. These counts move charge from anions to cations, so they compare only between sites with like neighbours, and to about 0.03 electron. In our tests such counts followed large changes of a gradient, but not always those of about 10%.", "Where the asymmetry is near 1, Vzz's sign and axis say little."]}, "run_times": {"this_property": ["Our DFT code, r²SCAN single point with electric field gradients (42 atoms, 96 k-points): 15 s on 16 vCPUs (AMD EPYC).", "Our DFT code, r²SCAN single point (42 atoms, 96 k-points): 34 s on 16 vCPUs (AMD EPYC).", "Together these used 13 vCPU-minutes."]}}